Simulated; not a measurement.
{"formula": "Y2Ni3PtIn2", "space_group": "P3m1", "property": "electric field gradients and quadrupole couplings", "method": {"name": "r²SCAN", "program": "our DFT code", "known_error": "These runs use's own PAW data, which differ from the ground state's."}, "notes": ["The gradients are for atoms at rest. Vzz is the tensor's principal value of largest size. A coupling is the size of eQVzz/h, for the isotope's tabulated quadrupole moment Q (Stone, IAEA, INDC(NDS)-0833, 2021). A site's number counts its element's sites in the structure's order.", "Spin–orbit coupling is left out, which can move the gradients at and beside Pt and In. In our tests it moved some heavy elements' by next to nothing, and Bi's in Bi₂Se₃ by over half.", "We haven't compared a gradient at Pt with measurement, so the known error doesn't cover it."], "values": {"sites": {"Y1": {"Vzz_1e21_V_per_m2": -1.82, "asymmetry": 0.0}, "Y2": {"Vzz_1e21_V_per_m2": -4.44, "asymmetry": 0.0}, "Ni1": {"Vzz_1e21_V_per_m2": -2.79, "asymmetry": 0.0, "isotope": "61Ni", "quadrupole_coupling_size_MHz": 10.9, "highest_NQR_line_MHz": 5.45}, "Ni2": {"Vzz_1e21_V_per_m2": -4.12, "asymmetry": 0.0, "isotope": "61Ni", "quadrupole_coupling_size_MHz": 16.1, "highest_NQR_line_MHz": 8.07}, "Ni3": {"Vzz_1e21_V_per_m2": -2.91, "asymmetry": 0.0, "isotope": "61Ni", "quadrupole_coupling_size_MHz": 11.4, "highest_NQR_line_MHz": 5.69}, "Pt": {"Vzz_1e21_V_per_m2": -9.6, "asymmetry": 0.0, "Vzz_axis": "along c (along its bonds to Ni and Y)"}, "In1": {"Vzz_1e21_V_per_m2": 19.6, "asymmetry": 0.0, "isotope": "115In", "quadrupole_coupling_size_MHz": 367, "highest_NQR_line_MHz": 61.1}, "In2": {"Vzz_1e21_V_per_m2": 14.5, "asymmetry": 0.0, "isotope": "115In", "quadrupole_coupling_size_MHz": 270, "highest_NQR_line_MHz": 45.0}}}, "structure": {"cell": {"a": 4.422, "c": 8.637}, "sites": [["Y", "1a", 0, 0, 0], ["Y", "1b", "1/3", "2/3", 0.4899], ["Ni", "1a", 0, 0, 0.3285], ["Ni", "1a", 0, 0, 0.6519], ["Ni", "1b", "1/3", "2/3", 0.1683], ["Pt", "1b", "1/3", "2/3", 0.8392], ["In", "1c", "2/3", "1/3", 0.2482], ["In", "1c", "2/3", "1/3", 0.7305]], "relaxed_in": "r²SCAN", "starting_structure": "a calculated one from the Open Quantum Materials Database"}, "ground_state": {"method": "r²SCAN", "program": "our DFT code", "energy_above_hull_meV_per_atom": 115, "magnetic_order": "none"}, "notes_on_the_results": {"notes": ["By Löwdin's projections in our DFT code, Pt's d orbitals hold 9.08 electrons, and dxy + dx²−y² − (dxz + dyz)/2 − dz² is −0.05, with z along the axis of Vzz. These counts move charge from anions to cations, so they compare only between sites with like neighbours, and to about 0.03 electron. A positive imbalance makes Vzz more positive, but uneven p orbitals, which aren't counted, often outweigh it.", "The gradient at Pt is what is left of large parts that cancel.", "The gradient at Ni1, Ni2 and Ni3 is less sure than the known error says. In our repeats of gradients over 0.3 × 10²¹ V/m² that passed our other checks, our DFT code's and VASP's sizes differed by over a quarter at 17 of 48 sites of Ni, against 4% of the sites of most other elements.", "At Y1, Y2, Ni1, Ni2, Ni3, In1 and In2, a coarser mesh of k-points may change the gradient by up to a quarter, or by 0.04 × 10²¹ V/m² where it is small."]}, "run_times": {"this_property": ["Our DFT code, r²SCAN single point with electric field gradients (8 atoms, 3,087 k-points): 3.2 min on 4 vCPUs (Intel Xeon).", "Our DFT code, r²SCAN single point with electric field gradients on a coarser k-mesh as a check (8 atoms, 1,800 k-points): 41 s on 4 vCPUs (Intel Xeon).", "Our DFT code, r²SCAN single point (8 atoms, 726 k-points): 32 s on 4 vCPUs (AMD EPYC).", "Together these used 18 vCPU-minutes."]}}